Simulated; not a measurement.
{"formula": "MoGe2", "space_group": "Pnma", "property": "dilute substitutional solute", "of": {"solute": "Sn"}, "method": {"name": "r²SCAN supercell, relaxed in a fixed cell and corrected for its strain", "program": "dft", "known_error": "In pure non-magnetic metals, plain r²SCAN missed 22 measured heats of solution by 0.13 eV on average and up to 0.5, 32 changes of volume by 0.6 Å³ and up to 3.8, with transition metals' the worst, and 18 bindings with a vacancy by 0.07 eV and up to 0.2, and all three heats at saturation were 0.3 to 0.7 eV too high; no compound was checked."}, "notes": ["One atom of Sn took the place of one of Ge or Mo in a supercell of 48 atoms that repeats every 9.4 Å, and the atoms were relaxed in the fixed cell. Each of three unlike sites was calculated.", "An element's sites are numbered in the order in which the structure lists them."], "structure": {"cell": {"a": 6.349, "b": 3.462, "c": 8.575}, "sites": [["Mo", "4c", 0.2498, 0.25, 0.1711], ["Ge", "4c", 0.0632, 0.25, 0.8685], ["Ge", "4c", 0.1352, 0.25, 0.4597]], "relaxed_in": "r²SCAN", "starting_structure": "a measured one from the Crystallography Open Database"}, "values": {"replaces": "Ge", "site": ["Ge", "4c", 0.0632, 0.25, 0.8685], "heat_of_solution_from_its_element_eV": 0.47, "chemical_potential_of_the_replaced_atom_for_that_heat_from_its_element_eV": -0.14, "heat_of_solution_at_saturation_eV": 0.47, "change_of_volume_Å3_per_solute_atom": 6.6}, "ground_state": {"method": "r²SCAN", "program": "dft", "energy_above_hull_meV_per_atom": 0, "magnetic_order": "none"}, "notes_on_the_results": {"notes": ["Its heat of solution on Ge1 is 0.47 eV, counted from grey Sn (space group Fd-3m). That is for the growth of the host that favours the solute most, with a chemical potential, counted from the element at 0 K, of −0.14 eV for Ge, in equilibrium with solid Mo₃Ge from the Materials Project. The heat would be 1.08 eV on Ge2 and 4.09 eV on Mo, in the growth that favours each. So those differences needn't be site preferences. The Sn prefers the site of Ge1 to that of Mo by 3.89 eV where the host is grown poorest in Ge, and the site of Ge1 to that of Mo by 3.49 eV where it is poorest in Mo. None of the compounds of Sn that were calculated would form first in that growth, so the heat at saturation is the same. The higher the heat at saturation, the less dissolves. r²SCAN puts grey tin about 0.1 eV too low beside the metal, which raises a heat that is counted from it.", "With the Sn on Ge1, relaxing moves the nearest atoms: 5 Mo by 0.06 Å outwards on average; 5 Ge by 0.03 Å outwards on average. The Sn stays on the site, and as nearest neighbours has 5 Mo at 2.72 to 2.88 Å and 5 Ge at 2.75 to 3.10 Å. By the cell's stress and the host's bulk modulus, each atom of Sn would swell the crystal by 6.6 Å³, or 42% of a mean atom's volume. For the fixed cell's strain, 0.02 eV has been taken off its energy there. This state has no moments, and no run started with one on the solute.", "On Ge2 the Sn would change the volume by +7.9 Å³, and has 5 Ge at 2.62 to 3.09 Å and 4 Mo at 2.64 to 2.75 Å. On Mo it would change the volume by +14.8 Å³, and has 9 Ge at 2.64 to 2.95 Å.", "No site between the atoms was calculated. Each cell was relaxed again after the Sn had been pushed 0.3 Å off its place, so that no symmetry could hold it. That gained no more than 0.02 eV. A lower form may still have been missed. Zero-point motion and the entropy of vibrations are left out."]}, "run_times": {"this_property": ["Choice of a supercell: 4 s on 16 vCPUs (Intel Xeon).", "r²SCAN single point (12 atoms, 864 k-points): 14 s on 16 vCPUs (AMD EPYC).", "r²SCAN single point, 8 runs: from 12 s (12 atoms, 864 k-points) to 2.3 min (48 atoms, 6×6×6 k-mesh) on 16 vCPUs (AMD EPYC), summing to 9.7 min.", "r²SCAN relaxation in a fixed cell, 9 runs (48 atoms, 3×3×3 k-mesh): from 33 s (6 steps) to 83 s (7 steps) on 16 vCPUs (AMD EPYC), summing to 7.5 min.", "Together these used 4.7 vCPU-hours.", "Its runs, timed or not, include those on the perfect crystal, but not any shared ones behind its elements' energies and its competing phases."]}}